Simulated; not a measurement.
{"formula": "Eu(TeO3)Br", "space_group": "Pnma", "property": "magnetic ground state among collinear orders", "method": {"name": "r²SCAN", "program": "dft", "known_error": "On compounds whose moments are Eu's in our tests, it told rightly whether a magnet has a net moment or is an antiferromagnet in 40 of 65, gave a net moment to 25 of the 51 antiferromagnets, and gave moments to all 6 that have no magnetic order. Its competing phases and elements may have used any of our builds. Put on one zero, their energies agreed within 0.13 meV per atom in nine of ten, but about one magnetic run in fifty ended in another state."}, "notes": ["The moments are spins alone, and a site's is that within a sphere whose radius is about 0.4 of its atom's shortest bond.", "A label such as O1 counts that element's sites, in the structure's order.", "The values with spin–orbit coupling rest on a further run, with no atom moved and the spins started along c. All the others leave it out.", "r²SCAN puts Eu's filled 4f levels too high, which narrows the gap of a compound of divalent Eu or closes it, and its volume can be 5% too small. It also binds trivalent Eu too weakly, by about 0.6 eV for each Eu atom beyond its usual error, in our test against measurement.", "Beside the open 4f shell of trivalent Ce, Eu or Yb, the gap in r²SCAN usually opens at the 4f levels, and was 4 to 8 times too narrow in our tests on five oxides."], "caution": "Some of these results are doubtful; see the notes after them.", "values": {"magnetic_order": "ferromagnetic", "kind_of_order_is_decided_in_this_method": false, "net_moment_μB_per_formula_unit": 6.0, "magnetisation_T": 0.55, "site_moments_μB": {"Eu": 5.94, "Br": -0.05, "O1": -0.04, "O2": -0.03}, "with_spin_orbit": {"sizes_of_spin_moments_μB": {"Eu": 5.91}, "net_spin_moment_μB_per_formula_unit": 5.98}, "without_it_on_the_same_k_points": {"sizes_of_spin_moments_μB": {"Eu": 5.94}, "net_spin_moment_μB_per_formula_unit": 6.0}, "list_of_orders_from_another_structure_or_filling": [{"order": "spins opposed in half of the Eu–Eu pairs at 3.93 Å, none at 5.66 Å and all at 6.53 Å", "energy_meV_per_magnetic_atom": -59}, {"order": "spins opposed in half of the Eu–Eu pairs at 3.93 Å, half at 5.66 Å and half at 6.53 Å", "energy_meV_per_magnetic_atom": -59}, {"order": "spins opposed in half of the Eu–Eu pairs at 3.93 Å, none at 5.66 Å and none at 6.53 Å", "energy_meV_per_magnetic_atom": -59}, {"order": "spins opposed in half of the Eu–Eu pairs at 3.93 Å, all at 5.66 Å and none at 6.53 Å", "energy_meV_per_magnetic_atom": -58}, {"order": "parallel spins", "energy_meV_per_magnetic_atom": 0}]}, "structure": {"cell": {"a": 7.566, "b": 7.111, "c": 9.467}, "sites": [["Eu", "4c", 0.1014, 0.25, 0.028], ["Te", "4c", 0.1943, 0.25, 0.6336], ["Br", "4c", 0.4561, 0.25, 0.1785], ["O", "4c", 0.2498, 0.25, 0.8248], ["O", "8d", 0.1417, 0.5686, 0.0707]], "relaxed_in": "r²SCAN", "starting_structure": "a guess, made by putting other elements into another crystal's structure, and relaxing or resizing it with learned potentials"}, "ground_state": {"method": "r²SCAN", "program": "dft", "energy_above_hull_meV_per_atom": 0}, "notes_on_the_results": {"notes": ["By their coarse meshes of k-points, the list's energies can be several meV off.", "Its Eu has a moment of about 6 μB, which marks it as trivalent, or nearly so. The real trivalent ion has no moment in its ground state, since its orbital moment, which is left out here, cancels its spin. r²SCAN also puts its one empty majority-spin 4f level at or just above the Fermi level, which closes any real gap or makes it far too narrow.", "The magnetic order is undecided, since an order that lay near or below parallel spins in rougher runs has no final run on this structure. The values are for the lowest that has one.", "This is the lowest state found from 12 collinear starts. The list's distances and energies, per Eu, are from rougher runs with fewer k-points, on the structure to which parallel spins first relaxed. With the two compared states relaxed and with the full k-points, the best other state lies 2.0 meV per Eu higher. The list leaves out further states, from −57 up.", "Parallel spins gain 83 meV per Eu by a distortion that changes the crystal's symmetry, to which an opposed order led. Much of that gain may come from another filling of the f orbitals, and not from the atoms' moves.", "A distortion to a lower symmetry strains the crystal by up to 0.4% and shifts atoms by up to 0.04 Å, which is averaged out in the structure that is given.", "Another order, which lay 33 meV per Eu below parallel spins in the rougher runs, has no final run on this state's structure. So their lead may be smaller.", "The list is from before parallel spins gained 83 meV per Eu, so its differences hold much of that gain, and aren't couplings of the spins."]}}